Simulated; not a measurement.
{"formula": "C16H12F2N2O", "space_group": "P-1", "property": "effective masses", "method": {"name": "r²SCAN+rVV10 without spin–orbit coupling or phonons, as the bare bands' conductivity masses, averaged over each edge's carriers at 300 K", "program": "The DFT code and BoltzTraP2 26.3.1"}, "notes": ["A carrier's mass is the harmonic mean over directions.", "The distance to the next band is the least at one k-point, among the states within 0.1 eV of the edge.", "A density-of-states mass gives the effective density of states at 300 K, and can lie under the conductivity mass where a band isn't parabolic.", "Values are capped at 50 mₑ. A heavier mass is only rough, and the interpolation's noise can make it far too light.", "Coordinates of k are in the reciprocal axes of the conventional cell.", "The remaining notes are on the crystal's structure and ground state.", "In a crystal of molecules, the gap in r²SCAN+rVV10 was typically 35 to 45% narrower than by G₀W₀ in our tests."], "structure": {"cell": {"a": 7.124, "b": 7.978, "c": 12.682, "alpha": 91.56, "beta": 104.31, "gamma": 115.68}, "sites": [["C", "2i", 0.0266, 0.3153, 0.4063], ["C", "2i", 0.0227, 0.2598, 0.9542], ["C", "2i", 0.0241, 0.2115, 0.0575], ["C", "2i", 0.0654, 0.0423, 0.6873], ["C", "2i", 0.1239, 0.0616, 0.3992], ["C", "2i", 0.1653, 0.7897, 0.6777], ["C", "2i", 0.1696, 0.2416, 0.445], ["C", "2i", 0.1741, 0.4394, 0.9424], ["C", "2i", 0.1763, 0.3389, 0.1524], ["C", "2i", 0.2084, 0.9671, 0.7244], ["C", "2i", 0.2346, 0.8219, 0.3953], ["C", "2i", 0.3227, 0.7135, 0.7227], ["C", "2i", 0.3192, 0.6556, 0.8356], ["C", "2i", 0.3247, 0.515, 0.1435], ["C", "2i", 0.3256, 0.5693, 0.0387], ["C", "2i", 0.465, 0.7871, 0.931], ["H", "2i", 0.0646, 0.4546, 0.4424], ["H", "2i", 0.0914, 0.9264, 0.9327], ["H", "2i", 0.0916, 0.8371, 0.1198], ["H", "2i", 0.1031, 0.181, 0.725], ["H", "2i", 0.0731, 0.713, 0.3921], ["H", "2i", 0.1761, 0.2962, 0.2326], ["H", "2i", 0.2512, 0.8276, 0.3119], ["H", "2i", 0.3169, 0.3205, 0.5118], ["H", "2i", 0.3536, 0.0487, 0.792], ["H", "2i", 0.3602, 0.7937, 0.4477], ["H", "2i", 0.4432, 0.6146, 0.2155], ["H", "2i", 0.422, 0.0723, 0.0767], ["O", "2i", 0.2696, 0, 0.4441], ["N", "2i", 0.1751, 0.4863, 0.8404], ["N", "2i", 0.4699, 0.7451, 0.0304], ["F", "2i", 0.2873, 0.5639, 0.6513], ["F", "2i", 0.4684, 0.1505, 0.2675]], "relaxed_in": "r²SCAN+rVV10", "starting_structure": "a measured one from the Crystallography Open Database"}, "values": {"electron_mass_mₑ": 9.0, "electron_masses_by_direction_mₑ": {"at 2° from b": 4.3, "at 17° from the normal to the bc plane": 10, "normal to the ab plane": "over 50"}, "electron_density_of_states_mass_mₑ": 6.4, "effective_density_of_conduction_states_at_300_K_per_cm3": 4e+20, "conduction_bottom_at": "zone-boundary point k = (0, 0, 0.5)", "distance_to_the_next_conduction_band_eV": 0.16, "hole_mass_mₑ": 9.7, "hole_masses_by_direction_mₑ": {"along [01−1]": 4.3, "along a": 15, "at 29° from the normal to the ac plane": "over 50"}, "hole_density_of_states_mass_mₑ": 8.2, "effective_density_of_valence_states_at_300_K_per_cm3": 5.9e+20, "valence_top_at": "zone-boundary point k = (0.5, −0.5, 0)", "distance_to_the_next_valence_band_eV": 0.27}, "ground_state": {"method": "r²SCAN+rVV10", "program": "dft", "energy_above_hull_meV_per_atom": 294, "magnetic_order": "none"}, "notes_on_the_results": {"notes": ["Electrons, whose edge lies at the zone-boundary point k = (0, 0, 0.5): 4.31 mₑ at 2° from b, 10.2 at 17° from the normal to the bc plane and 460 normal to the ab plane, with a harmonic mean of 9.02. Their density-of-states mass, with all bands and valleys, is 6.36 mₑ. At the edge's own wavevector, the next band lies 0.32 eV higher. Among the states within 0.1 eV of the edge, that vertical distance falls to about 0.16 eV.", "Holes, whose edge lies at the zone-boundary point k = (0.5, −0.5, 0): 4.26 mₑ along [01−1], 15.2 along a and 140 at 29° from the normal to the ac plane, with a harmonic mean of 9.74. Their density-of-states mass, with all bands and valleys, is 8.20 mₑ. At the edge's own wavevector, the next band lies 0.40 eV lower. Among the states within 0.1 eV of the edge, that vertical distance falls to about 0.27 eV.", "The remaining notes are on the crystal's structure and ground state.", "Its volume ends 9% smaller than in the measured structure from which it began. The calculation leaves out thermal and zero-point expansion."], "on_the_method": {"known_error": "We have no test on crystals of molecules or on bands as narrow as its electrons' and holes', whose masses depend strongly on the functional, and whose real carriers often hop as small polarons."}}, "run_times": {"this_property": ["r²SCAN+rVV10 single point with band energies, 4 runs (66 atoms, 18 k-points): from 31 s (bands at 46 k-points) to 1.8 min (bands at 320 k-points) on 16 vCPUs (Intel Xeon), summing to 5.3 min.", "BoltzTraP2, band interpolation and Boltzmann transport (66 atoms, 4 bands, 298 irreducible k-points): 3 s on 4 vCPUs (Intel Xeon).", "Together these used 85 vCPU-minutes."]}}